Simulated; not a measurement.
{"series": "Capture at the levels of Al_Si–F_i in α-quartz SiO₂", "what_changes": "the charge", "about": "These values are gathered from the members' own records, and the series may have further members that aren't given here. A pair of members is compared in the methods that have both. The methods disagree on it if two put it in opposite orders, each by more than any stated margin, and it's otherwise too close to tell if one is within that margin. Signs are counted likewise. A percentage is null where the mean size is within the margin. Agreement between methods doesn't show that they're right.", "quantities": [{"quantity": "the level above the valence band, in eV", "methods_and_checks": ["DFT, in supercells of 120 to 224 sites, with the screened hybrid HSE06, r²SCAN with 1/ε∞ of exact exchange (DD-r²SCAN), the middle-range hybrid HISS and plain r²SCAN. Each has its own band edges and its own curves, along the line between the two charges' minima. A small v is a vacancy. HSE06's levels passed their lab check, missing 55 measured ones, mostly in Si, Ge and GaN, by 0.13 eV on average (10% of the gap), while HISS's and r²SCAN's failed it. HSE06's differences within a host missed by 0.14 eV, nearly their own mean size, its only three in oxides were about 0.4 eV too shallow, and no gate oxide or silicon nitride was checked."], "members": [{"member": "(+1/0)", "note": "Its own record has further notes. It's outside the gap in r²SCAN. The search for starts, in HSE06 or r²SCAN, met a state well under its own lowest Al_Si–F_i(+1), at this charge or another, in which the host had rearranged further or another defect had formed. That state wasn't taken as a start. The search for starts, in HSE06 or r²SCAN, met a state well under its own lowest Al_Si–F_i(0), at this charge or another, in which the host had rearranged further or another defect had formed. That state wasn't taken as a start.", "DD-r²SCAN": 1.72, "HISS": 0.6, "r²SCAN": -0.18}, {"member": "(0/-1)", "note": "Its own record has further notes. The search for starts, in HSE06 or r²SCAN, met a state well under its own lowest Al_Si–F_i(0), at this charge or another, in which the host had rearranged further or another defect had formed. That state wasn't taken as a start.", "HSE06": 2.41, "DD-r²SCAN": 3.83, "HISS": 3.04, "r²SCAN": 1.36}]}, {"quantity": "the mean of the two charges' relaxation energies, in eV", "methods_and_checks": ["DFT, in supercells of 120 to 224 sites, with the screened hybrid HSE06, r²SCAN with 1/ε∞ of exact exchange (DD-r²SCAN), the middle-range hybrid HISS and plain r²SCAN. Each has its own band edges and its own curves, along the line between the two charges' minima. A small v is a vacancy. These missed their lab check: 20 in HSE06, mostly in GaN, were too large by 0.17 eV on average (53% of their mean), as an offset and not a factor, though changes within a host were good to 28%."], "members": [{"member": "(+1/0)", "note": "Its own record has further notes. HSE06's, HISS's and r²SCAN's rest on an extended curve.", "HSE06": 1.02, "DD-r²SCAN": 1.63, "HISS": 1.49, "r²SCAN": 0.44}, {"member": "(0/-1)", "note": "Its own record has further notes.", "HSE06": 3.84, "DD-r²SCAN": 4.76, "HISS": 4.53, "r²SCAN": 2.97}], "agreement": {"margin": 0.03, "all methods": {"on_each_member's_sign": {"agree": 2, "disagree": 0}, "on_each_pair's_order": {"disagree": 0}}, "DD-r²SCAN against HSE06": {"on_each_member's_sign": {"agree": 2, "disagree": 0}, "on_each_pair's_order": {"disagree": 0}, "mean_difference": 0.765, "mean_absolute_difference_as_percent_of_the_mean_size": 31.5, "mean_absolute_difference_in_changes_between_members_as_percent_of_their_mean_size": 11.0}, "HISS against HSE06": {"on_each_member's_sign": {"agree": 2, "disagree": 0}, "on_each_pair's_order": {"disagree": 0}, "mean_difference": 0.58, "mean_absolute_difference_as_percent_of_the_mean_size": 23.9, "mean_absolute_difference_in_changes_between_members_as_percent_of_their_mean_size": 7.8}, "r²SCAN against HSE06": {"on_each_member's_sign": {"agree": 2, "disagree": 0}, "on_each_pair's_order": {"disagree": 0}, "mean_difference": -0.725, "mean_absolute_difference_as_percent_of_the_mean_size": 29.8, "mean_absolute_difference_in_changes_between_members_as_percent_of_their_mean_size": 10.3}}}, {"quantity": "the classical barrier to capturing a hole, in eV, where the level is in the gap and the curves give one under 2.5", "methods_and_checks": ["DFT, in supercells of 120 to 224 sites, with the screened hybrid HSE06, r²SCAN with 1/ε∞ of exact exchange (DD-r²SCAN), the middle-range hybrid HISS and plain r²SCAN. Each has its own band edges and its own curves, along the line between the two charges' minima. A small v is a vacancy. These missed their lab check: half of 16 in HSE06 were 0.12 to 2.3 eV where the measured activation energy is under 0.09, so a high one doesn't show that the real capture is slow."], "members": [{"member": "(+1/0)", "note": "Its own record has further notes. HSE06's, DD-r²SCAN's and HISS's rest on an extended curve.", "DD-r²SCAN": 0.01}, {"member": "(0/-1)", "note": "Its own record has further notes.", "DD-r²SCAN": 0.02, "r²SCAN": 0.07}]}]}